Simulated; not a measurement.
{"formula": "BaCuGe", "space_group": "P2_13", "property": "relaxed structure and formation energy", "method": {"name": "r²SCAN", "program": "dft", "known_error": "On alloys and other crystals with few anions or none in our tests, it missed measured formation enthalpies by 0.05 eV per atom and volumes by 1.5% on average. Its competing phases and elements may have used any of our builds. Put on one zero, their energies agreed within 0.13 meV per atom in nine of ten, but about one magnetic run in fifty ended in another state."}, "notes": ["A learned potential took the relaxation's first steps, and DFT finished it. No distortion of lower symmetry was looked for, except any that an order of spins or orbitals brings, so the crystal may be unstable against one.", "The hull is built from a list of measured and predicted phases of these elements, in the same method. Most of those were relaxed by a learned potential and then loosely by DFT, which in a few left the potential's cell as it was.", "In our tests the cohesive energies of 22 transition metals missed by 0.4 eV per atom on average, and a compound carries its elements' errors in proportion.", "The states at the Fermi level are averaged over about 0.1 eV.", "The formation energy is relative to bcc Ba, fcc Cu and diamond Ge."], "structure": {"cell": {"a": 6.71}, "sites": [["Ba", "4a", 0.1228, 0.1228, 0.1228], ["Cu", "4a", 0.3995, 0.3995, 0.3995], ["Ge", "4a", 0.8377, 0.8377, 0.8377]], "relaxed_in": "r²SCAN", "before_relaxation": {"source": "a calculated one from the Alexandria database", "space_group": "P2_13", "cell": {"a": 6.776}, "sites": [["Ba", "4a", 0.1211, 0.1211, 0.1211], ["Cu", "4a", 0.4021, 0.4021, 0.4021], ["Ge", "4a", 0.8363, 0.8363, 0.8363]]}}, "values": {"formation_energy_eV_per_atom": -0.438, "energy_above_hull_meV_per_atom": 41, "cohesive_energy_eV_per_atom": 3.71, "band_gap_eV": 0.0, "states_at_fermi_level_per_eV_per_atom": 0.4, "unenhanced_sommerfeld_coefficient_mJ_per_K2_per_mol_of_atoms": 0.95, "density_g_per_cm3": 6.01, "volume_Å3_per_atom": 25.18, "magnetic_order": "none", "dimensions_of_bonding": 3, "is_polar": false, "nearest_neighbours_Å": {"Cu–Ge": 2.41, "Ba–Cu": 3.22}, "neighbours": {"Ba": "7 Cu (1 at 3.22, 3 at 3.54 and 3 at 3.81 Å), 4 Ge (1 at 3.31 and 3 at 3.42 Å) and 6 Ba at 4.11 Å [3 more Ge at 3.91 Å]", "Cu": "3 Ge at 2.41 Å and 4 Ba (1 at 3.22 and 3 at 3.54 Å)", "Ge": "3 Cu at 2.41 Å and 4 Ba (1 at 3.31 and 3 at 3.42 Å) [3 more Ba at 3.91 Å]"}, "lowest_mixture_of_other_formulas": [{"formula": "BaGe", "space_group": "Cmcm", "share_of_atoms": 0.667, "formation_energy_eV_per_atom": -0.719, "structure_is_from": "the Materials Project"}, {"formula": "Cu", "share_of_atoms": 0.333}], "energy_above_that_mixture_meV_per_atom": 41}, "notes_on_the_results": {"notes": ["Another structure of this formula, one from the Materials Project in space group P-6m2, lies 27 meV per atom above the crystal.", "The relaxed crystal is itself among the listed phases, one from Alexandria.", "No lower state came from starting with parallel or opposed spins."]}, "run_times": {"relaxation_and_ground_state": ["The learned potential PET-MAD, first guess at the structure, which DFT may not use (12 atoms): 15 s on 4 vCPUs (AMD EPYC).", "r²SCAN single point, 7 runs (12 atoms): from 12 s (108 k-points, light settings) to 36 s (432 k-points) on 4 vCPUs (Intel Xeon), summing to 2.7 min.", "r²SCAN single point, 5 runs (spin-polarised, light settings): from 20 s (24 atoms, 4×4×4 k-mesh) to 56 s (24 atoms, 54 k-points) on 16 vCPUs, summing to 3.0 min.", "r²SCAN relaxation (12 atoms, 128 k-points, 5 steps): 7 s on 16 vCPUs (AMD EPYC).", "r²SCAN single point with band energies (12 atoms, 250 k-points, bands at 58 k-points): 26 s on 16 vCPUs (Intel Xeon).", "Together these used 69 vCPU-minutes."]}}